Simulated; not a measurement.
{"formula": "Ga2Se3", "space_group": "Cc", "property": "point defect", "of": {"defect": "Mg on Ga's site", "site": ["Ga", "4a", 0, 0.085, 0]}, "method": {"name": "HSE06 supercell at one k-point, with the atoms held where r²SCAN left them after a search in PBEsol, and corrected for its size", "program": "VASP 6.6.1, with our DFT code for the band gap and the permittivities, and pydefect 0.10.1 for the correction", "known_error": "Only two deep acceptors' levels were checked, which were 0.06 and 0.13 eV deeper than measured; it binds localised holes less deeply than our study in r²SCAN, by up to 2 eV in the widest gaps."}, "notes": ["Charges from +1 to −1 were calculated, in a supercell of 50 atoms whose images lie 10.9 Å apart. There, at one mean-value k-point, away from Γ, VASP relaxed nine defect structures with PBEsol, and then, with r²SCAN, the best at each charge that the defect held. A relaxation stops, often at its first step in the second functional, once it is predicted to gain under 4 meV more in the first or 8 meV in the second, and that gain is counted. One that runs out of steps may have up to 50 meV left. The size correction (after Kumagai and Oba) uses a static permittivity of 9.5 to 12.0 by axis. Of two sites it is on the one that is lowest at a charge of −1, by 0.02 eV in PBEsol. Its other charges were started only there, and on another site its levels may differ.", "Only the nearest neighbours are listed, so longer bonds may be left out.", "The remaining notes are on the crystal's structure and ground state.", "The gap in r²SCAN is typically 20 to 30% too narrow, by our tests."], "caution": "The crystal's structure or ground state is in some doubt; see the notes after the results.", "structure": {"cell": {"a": 6.727, "b": 11.829, "c": 6.696, "beta": 108.6}, "sites": [["Ga", "4a", 0, 0.085, 0], ["Ga", "4a", 0.032, 0.2514, 0.5036], ["Se", "4a", 0.1342, 0.4146, 0.3631], ["Se", "4a", 0.145, 0.2565, 0.8898], ["Se", "4a", 0.1617, 0.0782, 0.3849]], "relaxed_in": "r²SCAN", "starting_structure": "a measured one from the Crystallography Open Database"}, "values": {"host_band_gap_eV": 2.11, "stable_charges": [0, -1], "further_charges_may_be_stable": true, "transition_levels": [{"charges": "0/-1", "above_valence_band_eV": 0.32, "below_conduction_band_eV": 1.79}]}, "ground_state": {"method": "r²SCAN", "program": "our DFT code", "energy_above_hull_meV_per_atom": 0, "magnetic_order": "none"}, "notes_on_the_results": {"notes": ["VASP then ran HSE06 on two of the defect's structures and on the perfect cell, with the atoms held. Those are the states that were stable in r²SCAN or might become so, and the hybrid hasn't tested any other charge. The valence-band top is the perfect cell's highest level, moved by r²SCAN's step from its k-point to the true top, and the gap of 2.1 eV is HSE06's by our DFT code.", "As the Fermi level rises through the gap, the defect's charge goes from 0 to −1. (0/−1) lies 0.32 eV above the valence-band top and 1.79 eV below the conduction-band bottom. No positive state was found to be stable in the gap (but no starting structure put a second hole into the first one's distortion).", "Counting from the valence-band top, the study from r²SCAN's energies, in the same gap, has (0/−1) at 0.54 eV. That study's energy at a charge of 0 isn't plain r²SCAN's, whose self-interaction tends to spread a carrier. The trapped hole's energy is taken from its orbital, as calculated in the same structure without that carrier.", "At a charge of −1, it has 4 Se at 2.47 to 2.58 Å, where Ga had 4 Se at 2.34 to 2.46 Å. At a charge of 0, with one unpaired electron and 69% of the atoms' spin on one Se, it has 4 Se at 2.56 Å, where Ga had 4 Se at 2.34 to 2.46 Å.", "With self-interaction taken out, the study in r²SCAN traps a hole 0.54 eV from the valence-band top, at a charge of 0. Methods can differ by half an eV or more on such a carrier, even on one structure.", "The remaining notes are on the crystal's structure and ground state.", "Only estimates put some other structures of this formula higher, so one may still be lower. They rest partly on a stored DFT result in VASP's r²SCAN, shifted by a fit to the scale of our DFT code's r²SCAN, and partly on a structure that a learned potential relaxed, and DFT didn't."]}, "run_times": {"this_property": ["Our DFT code, r²SCAN single point (10 atoms, 36 k-points): 5 s on 4 vCPUs (AMD EPYC 9R05).", "Our DFT code, HSE06 single point with band energies (10 atoms, 36 k-points, bands at 1 k-point): 69 s on 16 vCPUs (AMD EPYC).", "Our DFT code, r²SCAN single point with band energies (10 atoms, 80 k-points, bands at 4 k-points): 47 s on 4 vCPUs (Intel Xeon).", "Our DFT code, r²SCAN DFPT Γ-point phonons, permittivity and Born charges with their ground state (10 atoms, 4×4×4 k-mesh, 6×6×6 k-mesh for the density and further k-points of its own for the field's response): 2.1 min on 16 vCPUs (AMD EPYC).", "pydefect, finite-size charge corrections, 12 runs: 1 to 3 s each on 4 vCPUs (AMD EPYC), summing to 26 s.", "Its runs, timed or not, include those on the perfect crystal, and the semilocal search for the defect's structures."]}}